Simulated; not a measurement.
{"formula": "MgHf3Ru2", "space_group": "P4/mmm", "property": "Bader charges", "method": {"name": "r²SCAN, with Bader's analysis of the density", "program": "our DFT code", "known_error": "In our tests on over 100 crystals, our DFT code's and VASP's mean charges of an element differed by 0.01 e in the median, and by about 0.3 e at most, in perchlorates, where our DFT code's match a calculation with all the electrons."}, "notes": ["Sites are numbered by element in the order of the structure's list, and are given only where an element's atoms differ by 0.05 e or more.", "A Bader charge is not an oxidation state: in a salt it's usually smaller, and in an alloy it also counts how the atoms share the space.", "Our own script averages the atoms' charges, and gives any maximum of the density on a bond between two like atoms of a non-metal or metalloid to those atoms.", "Electrons between the atoms, as in an electride, count as an atom's unless the density has a maximum there.", "The values leave out spin–orbit coupling."], "structure": {"cell": {"a": 3.261, "c": 10.223}, "sites": [["Mg", "1a", 0, 0, 0], ["Hf", "1d", 0.5, 0.5, 0.5], ["Hf", "2h", 0.5, 0.5, 0.1875], ["Ru", "2g", 0, 0, 0.3406]], "relaxed_in": "r²SCAN", "starting_structure": "a calculated one from the Alexandria database"}, "values": {"mean_charges_e": {"Mg": 1.43, "Hf": 0.93, "Ru": -1.81}, "charges_of_unlike_sites_e": {"Hf1": 1.56, "Hf2": 0.62}, "mean_basin_volumes_Å3": {"Mg": 6.2, "Hf": 17.7, "Ru": 22.7}, "electrons_outside_the_atoms_per_formula_unit": 0.6}, "ground_state": {"method": "r²SCAN", "program": "our DFT code", "energy_above_hull_meV_per_atom": 98, "magnetic_order": "none"}, "notes_on_the_results": {"notes": ["The density has maxima away from the nuclei, whose 0.60 electrons per formula unit belong to no atom.", "The basins leave out 4% of the cell, where the density is under 0.001 electrons per bohr³ or belongs to no atom."]}, "run_times": {"this_property": ["Our DFT code, r²SCAN single point with Bader charges (6 atoms, 864 k-points): 24 s on 4 vCPUs (Intel Xeon)."]}}